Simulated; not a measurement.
{"formula": "LaAgOS", "space_group": "P4/nmm", "property": "point defect", "of": {"defect": "F on O's site"}, "method": {"name": "HSE06 supercell at one k-point, with the atoms held where r²SCAN left them after a search in PBEsol, and corrected for its size", "program": "VASP 6.6.1, with our DFT code for the band gap and the permittivities, and pydefect 0.10.1 for the correction"}, "notes": ["Charges from +1 to −1 were calculated, in a supercell of 64 atoms whose images lie 11.5 Å apart. There, at one mean-value k-point, away from Γ, VASP relaxed ten defect structures with PBEsol, and then, with r²SCAN, the best at each charge that the defect held. A relaxation stops, often at its first step in the second functional, once it is predicted to gain under 4 meV more in the first or 8 meV in the second, and that gain is counted. One that runs out of steps may have up to 50 meV left. The size correction (after Kumagai and Oba) uses a static permittivity of 16 to 32 by axis.", "Only the nearest neighbours are listed, so longer bonds may be left out.", "A shallow level's depth isn't the hybrid's own, since the model takes its mass and permittivity from the study in r²SCAN.", "The remaining notes are on the crystal's structure and ground state.", "r²SCAN puts Cu's and Ag's filled d levels too high, so such a compound's gap is typically 0.6 to 1.1 eV too narrow, and can close."], "caution": "Some of these results are doubtful; see the notes after them.", "structure": {"origin_choice": 2, "cell": {"a": 4.069, "c": 9.1}, "sites": [["Ag", "2a", 0.75, 0.25, 0], ["La", "2c", 0.25, 0.25, 0.3646], ["O", "2b", 0.75, 0.25, 0.5], ["S", "2c", 0.25, 0.25, 0.8081]], "relaxed_in": "r²SCAN", "starting_structure": "a measured one from the Crystallography Open Database"}, "values": {"host_band_gap_eV": 2.38, "stable_charges": [1, 0], "transition_levels": [{"charges": "+1/0", "above_valence_band_eV": 2.38, "below_conduction_band_eV": 0.0, "kind": "shallow donor"}]}, "ground_state": {"method": "r²SCAN", "program": "our DFT code", "energy_above_hull_meV_per_atom": 0, "magnetic_order": "none"}, "notes_on_the_results": {"notes": ["The perfect crystal gains by a distortion that a defect or a carrier set off in another calculation, so it is probably unstable at 0 K, and these numbers are for the undistorted form.", "VASP then ran HSE06 on two of the defect's structures and on the perfect cell, with the atoms held. Those are the states that were stable in r²SCAN or might become so, and the hybrid hasn't tested any other charge. The valence-band top is the perfect cell's highest level, moved by r²SCAN's step from its k-point to the true top, and the gap of 2.4 eV is HSE06's by our DFT code.", "As the Fermi level rises through the gap, the defect's charge goes from +1 to 0. (+1/0) is shallow: no deeper state of its electron was found, and a hydrogen-like model with a calculated band mass of 0.39 free-electron masses binds it by under 0.01 eV. No negative state was found to be stable in the gap.", "Counting from the valence-band top, the study from r²SCAN's energies, in the same gap, has (+1/0) shallow, under 0.01 eV from the conduction-band bottom by a hydrogen-like model.", "At a charge of +1, it has 4 La at 2.50 Å and 4 O at 2.83 Å, where O had 4 La at 2.38 Å and 4 O at 2.88 Å.", "In HSE06 some of the charge is in a band at a charge of 0, so that state is left out.", "At a charge of −1 the extra electrons spread widely from each of the search's usual starting structures that settled in PBEsol, whose conduction band lies too low. So four distorted starting structures were relaxed again at a k-point where that band lies 0.33 eV higher. None gave a settled structure with those electrons localised in the gap. A DX centre isn't ruled out.", "These further numbers aren't settled. A state at a charge of 0 isn't counted, since some of the charge is in a band. If it is counted, then by HSE06's own states, at +1 and 0, (+1/0) lies 0.28 eV inside the conduction band. The energy of so spread an electron depends on the cell. At its one k-point, the perfect crystal's lowest empty level lies 0.46 eV above the conduction-band bottom, and the electron gains up to 0.11 eV by exchange with itself."], "on_the_method": {"known_error": "Twenty donors' levels were 0.13 eV from measured ones on average, but the eight deeper than 0.1 eV were 0.3 off and the worst 1.2."}}, "run_times": {"this_property": ["Our DFT code, r²SCAN single point (8 atoms, 64 k-points): 6 s on 4 vCPUs (AMD EPYC).", "Our DFT code, HSE06 single point (8 atoms, 64 k-points): 19 s on 16 vCPUs (AMD EPYC).", "Our DFT code, r²SCAN single point with band energies (8 atoms, 128 k-points, bands at 4 k-points): 9 s on 4 vCPUs (AMD EPYC).", "Our DFT code, r²SCAN DFPT Γ-point phonons, permittivity and Born charges with their ground state (8 atoms, 100 k-points, further k-points of its own for the field's response): 22 s on 16 vCPUs (AMD EPYC).", "pydefect, finite-size charge corrections, 10 runs: 2 to 3 s each on 4 vCPUs, summing to 22 s.", "Its runs, timed or not, include those on the perfect crystal, and the semilocal search for the defect's structures."]}}